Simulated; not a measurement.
{"formula": "Ba3Si2As4", "space_group": "C2/c", "property": "point defect", "of": {"defect": "S on As's site", "site": ["As", "8f", 0.2394, 0.4276, 0.2545]}, "method": {"name": "HSE06 supercell at one k-point, with the atoms held where r²SCAN+rVV10 left them after a search in PBEsol, and corrected for its size", "program": "VASP 6.6.1, with our DFT code for the band gap and the permittivities, and pydefect 0.10.1 for the correction", "known_error": "Twenty donors' levels were 0.13 eV from measured ones on average, but the eight deeper than 0.1 eV were 0.3 off and the worst 1.2."}, "notes": ["Charges from +1 to −1 were calculated, in a supercell of 54 atoms whose images lie 10.9 Å apart. There, at one mean-value k-point, away from Γ, VASP relaxed eleven defect structures with PBEsol, and then, with r²SCAN+rVV10, the best at each charge that the defect held. A relaxation stops, often at its first step in the second functional, once it is predicted to gain under 4 meV more in the first or 8 meV in the second, and that gain is counted. One that runs out of steps may have up to 50 meV left. The size correction (after Kumagai and Oba) uses a static permittivity of 16 to 21 by axis. Of two sites it is on the one that is lowest at a charge of +1, by 0.44 eV in PBEsol. Its other charges were started only there, and on another site its levels may differ.", "Only the nearest neighbours are listed, so longer bonds may be left out.", "A shallow level's depth isn't the hybrid's own, since the model takes its mass and permittivity from the study in r²SCAN."], "caution": "Some of these results are doubtful; see the notes after them.", "values": {"host_band_gap_eV": 1.32, "stable_charges": [1, 0], "transition_levels": [{"charges": "+1/0", "above_valence_band_eV": 1.31, "below_conduction_band_eV": 0.02, "kind": "shallow donor"}]}, "structure": {"cell": {"a": 9.566, "b": 17.481, "c": 7.718, "beta": 122.58}, "sites": [["Ba", "4e", 0, 0.0565, 0.25], ["Ba", "4e", 0, 0.5659, 0.25], ["Ba", "4e", 0, 0.8097, 0.25], ["Si", "8f", 0.148, 0.3186, 0.3435], ["As", "8f", 0.2394, 0.4276, 0.2545], ["As", "8f", 0.2455, 0.198, 0.2945]], "relaxed_in": "r²SCAN+rVV10", "starting_structure": "a measured one from the Crystallography Open Database"}, "ground_state": {"method": "r²SCAN+rVV10", "program": "our DFT code", "energy_above_hull_meV_per_atom": 0, "magnetic_order": "none"}, "notes_on_the_results": {"notes": ["VASP then ran HSE06 on three of the defect's structures and on the perfect cell, with the atoms held. Those are the states that were stable in r²SCAN or might become so, and the hybrid hasn't tested any other charge. The valence-band top is the perfect cell's highest level, moved by r²SCAN's step from its k-point to the true top, and the gap of 1.3 eV is HSE06's by our DFT code.", "As the Fermi level rises through the gap, the defect's charge goes from +1 to 0. (+1/0) is shallow: no deeper state of its electron was found, and a hydrogen-like model with a calculated band mass of 0.4 free-electron masses binds it by roughly 0.017 eV. No negative state was found to be stable in the gap (though the crossing (+1/−1) lies only 0.32 eV inside the conduction band).", "Counting from the valence-band top, the study from r²SCAN+rVV10's energies, in the same gap, has (+1/0) shallow, about 0.017 eV from the conduction-band bottom by a hydrogen-like model.", "At a charge of +1, it has 1 Si at 2.23 Å, where As had 1 Si at 2.35 Å.", "In HSE06 some of the charge is in a band at a charge of 0, so that state is left out.", "At a charge of −1 the extra electrons spread widely from each of the search's usual starting structures that settled in PBEsol, whose conduction band lies too low. So three distorted starting structures were relaxed again at a k-point where that band lies 0.11 eV higher. The lowest structure that kept those electrons localised was relaxed in r²SCAN+rVV10 at the usual k-point, and kept them there too.", "These further numbers aren't settled. A state at a charge of 0 isn't counted, since some of the charge is in a band. If it is counted, then by HSE06's own states, at +1, 0 and −1, (+1/0) lies 0.22 eV inside the conduction band. The energy of so spread an electron depends on the cell. At its one k-point, the perfect crystal's lowest empty level lies 0.44 eV above the conduction-band bottom, and the electron gains up to 0.08 eV by exchange with itself.", "The remaining notes are on the crystal's structure and ground state.", "At its size, the gap in r²SCAN+rVV10 is typically 20 to 40% too narrow, by our tests, and can be under half the real one."]}, "run_times": {"this_property": ["Our DFT code, r²SCAN single point (18 atoms, 3×3×3 k-mesh): 14 s on 4 vCPUs (AMD EPYC).", "Our DFT code, r²SCAN single point (18 atoms, 80 k-points): 10 s on 16 vCPUs (AMD EPYC).", "Our DFT code, r²SCAN single point with band energies, 4 runs (18 atoms, 3×3×3 k-mesh): from 8 s (bands at 15 k-points) to 19 s (bands at 71 k-points) on 16 vCPUs (AMD EPYC), summing to 46 s.", "Our DFT code, r²SCAN single point with band energies (18 atoms, 36 k-points, bands at 4 k-points): 11 s on 4 vCPUs (AMD EPYC 9R45).", "Our DFT code, HSE06 single point with band energies (18 atoms, 36 k-points, bands at 4 k-points): 2.5 min on 32 vCPUs (AMD EPYC).", "Our DFT code, r²SCAN DFPT Γ-point phonons, permittivity and Born charges with their ground state (18 atoms, 48 k-points, further k-points of its own for the field's response): 9 s on one H100 GPU.", "pydefect, finite-size charge corrections, 13 runs: 2 to 3 s each on 4 vCPUs (AMD EPYC), summing to 27 s.", "Its runs, timed or not, include those on the perfect crystal, and the semilocal search for the defect's structures."]}}